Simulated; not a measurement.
{"formula": "Rh5Zn2InB2", "space_group": "P4/mbm", "property": "orbital make-up of the electronic states", "method": {"name": "r²SCAN, with Löwdin's projections of the states", "program": "our DFT code", "known_error": "In our tests on 61 crystals, our DFT code and VASP agreed within 0.05 eV on a centre and 1 point on a share nine times in ten, but another choice of orbitals often changes a share by 10 to 60% of itself, and typically moves a centre by 0.1 eV, or by 0.3 for an early metal's d and 0.7 for a metal's p."}, "notes": ["Our DFT code projects the states on free atoms' orbitals, made orthogonal by Löwdin's method, and our own script averages over energy, so counts and shares are approximate.", "A shell's centre is the mean energy of the middle 80% of its filled states, over all its element's atoms, and its marks are the means around their 10% and 90% points. Its count includes its share of the bonds, so a formally empty shell has one too.", "In our tests against measurement (in arXiv:1505.05245 and arXiv:2007.11150), r²SCAN put the d states of Zn and Cd 1.6 to 3.2 eV too high.", "Energies are from the Fermi level, and states are counted down to −12 eV, or −17 for Zn 3d, In 5s, In 5p and B 2p. A shell may have gaps between its marks, so its centre is a mean and needn't be a level. Weight in a distant band can pull a mark far out, and the centre too.", "Densities of states are of both spins, and are converged to about 5%, except beside narrow peaks and in dips. Those at the Fermi level are averaged over about 0.1 eV, so beside a steep edge they take in its tail.", "The rest of the states lies in shells that aren't named, such as most elements' outer s, or in no orbital, as between the atoms. Most metals' empty p shells aren't projected on, so their neighbours' counts and shares take in part of that weight.", "These states are calculated without spin–orbit coupling, which would split In 5p."], "structure": {"cell": {"a": 9.497, "c": 2.908}, "sites": [["Rh", "2c", 0, 0.5, 0.5], ["Rh", "8j", 0.0732, 0.2231, 0.5], ["Zn", "4g", 0.1778, 0.6778, 0], ["In", "2a", 0, 0, 0], ["B", "4g", 0.3762, 0.8762, 0]], "relaxed_in": "r²SCAN", "starting_structure": "a calculated one from the Alexandria database"}, "values": {"filled_shells": {"Rh 4d": {"electrons_per_atom": 8.4, "centre_eV": -2.8, "lower_mark_eV": -5.8, "upper_mark_eV": -1.0}, "Zn 3d": {"electrons_per_atom": 10.0, "centre_eV": -7.19, "lower_mark_eV": -7.5, "upper_mark_eV": -6.7}, "In 5s": {"electrons_per_atom": 1.1, "centre_eV": -6.8, "lower_mark_eV": -8.9, "upper_mark_eV": -3.2}, "In 5p": {"electrons_per_atom": 2.2, "centre_eV": -3.86, "lower_mark_eV": -7.5, "upper_mark_eV": -1.0}, "B 2p": {"electrons_per_atom": 2.4, "centre_eV": -4.82, "lower_mark_eV": -7.1, "upper_mark_eV": -1.7}}, "states_at_the_fermi_level_per_eV_per_atom": 0.26, "mean_states_per_eV_per_atom_in_ranges_from_the_fermi_level": {"−1.5 to 0 eV": 0.8, "−0.3 to 0 eV": 0.29, "0 to 0.3 eV": 0.23, "0 to 1.5 eV": 0.31}, "shares_at_the_fermi_level_percent": {"Rh 4d": 67, "B 2p": 10, "In 5p": 6, "In 5s": 1, "the rest": 15}, "states_at_the_fermi_level_per_eV_per_atom_of_its_element": {"Rh 4d": 0.35, "Zn 3d": 0.006, "In 5s": 0.019, "In 5p": 0.17, "B 2p": 0.13}}, "ground_state": {"method": "r²SCAN", "program": "our DFT code", "energy_above_hull_meV_per_atom": 83, "magnetic_order": "none"}, "notes_on_the_results": {"notes": ["Within 1.5 eV of the Fermi level the density of states, per eV and atom and averaged over about 0.1 eV, is highest (1.51) at −1.35 eV. It stays above half of that from −2.28 to −0.78 eV, which reaches beyond those 1.5 eV. Within 1.5 eV of the Fermi level it is lowest (0.18) at +0.55 eV."]}, "run_times": {"this_property": ["Our DFT code, r²SCAN single point with density of states (20 atoms, 192 k-points, 1,127-point k-mesh for the density of states): 72 s on 16 vCPUs (Intel Xeon)."]}}